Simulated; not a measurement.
{"formula": "Li2NpSnSe4", "space_group": "P2/m", "property": "electric field gradients and quadrupole couplings", "method": {"name": "r²SCAN", "program": "dft", "known_error": "In our tests on 74 crystals, none a known magnet or with a U, 83 quadrupole couplings lay typically 10% from the measured ones, but small ones can be far off, and in four salts with nearly degenerate d orbitals Fe's Mössbauer splittings were mostly 1.6 to 3 times too large."}, "notes": ["The gradients are for atoms at rest. Vzz is the tensor's principal value of largest size. A coupling is the size of eQVzz/h, for the isotope's tabulated quadrupole moment Q (Stone, IAEA, INDC(NDS)-0833, 2021). A site's number counts its element's sites in the structure's order.", "Spin–orbit coupling is left out, which can move the gradients at and beside Np and Sn. In our tests it moved some heavy elements' by next to nothing, and Bi's in Bi₂Se₃ by over half.", "The gradients are those of the magnetic state, whose order, uneven filling of the orbitals or slight distortion can give a site a gradient or an asymmetry that the structure's symmetry forbids. Where it makes a site's atoms differ, the largest is given. An NQR line leaves out the hyperfine field of that order, which would split it.", "The remaining notes are on the crystal's structure and ground state.", "A partly filled 5f shell has several states in r²SCAN, and a calculation can end in one that is up to 0.1 eV per atom above the lowest, with another gap and another ranking of the magnetic orders.", "The ground state's moments on neptunium are the spins alone, without the orbital moments that spin–orbit coupling brings. The real moments on neptunium, and their order, may be quite different, or they may vanish.", "r²SCAN puts the filled 5f levels of neptunium too high and the empty ones too low, so the real gap may be much wider than r²SCAN's.", "r²SCAN can choose the wrong magnetic order, or give one to a crystal that really has none."], "structure": {"cell": {"a": 6.828, "b": 4.127, "c": 7.324, "beta": 110.44}, "sites": [["Li", "1a", 0, 0, 0], ["Li", "1f", 0, 0.5, 0.5], ["Np", "1e", 0.5, 0.5, 0], ["Sn", "1g", 0.5, 0, 0.5], ["Se", "2m", 0.2477, 0, 0.7551], ["Se", "2n", 0.2492, 0.5, 0.2306]], "relaxed_in": "r²SCAN", "starting_structure": "a calculated one from the Alexandria database"}, "values": {"sites": {"Li1": {"Vzz_1e21_V_per_m2": 0.029, "asymmetry": 0.77, "Vzz_axis": "towards a neighbouring Se", "isotope": "7Li", "quadrupole_coupling_size_MHz": 0.028, "highest_NQR_line_MHz": 0.015}, "Li2": {"Vzz_1e21_V_per_m2": 0.034, "asymmetry": 0.27, "Vzz_axis": "along a", "isotope": "7Li", "quadrupole_coupling_size_MHz": 0.033, "highest_NQR_line_MHz": 0.017}, "Np": {"Vzz_1e21_V_per_m2": null}, "Sn": {"Vzz_1e21_V_per_m2": 1.77, "asymmetry": 0.44}, "Se1": {"Vzz_1e21_V_per_m2": 7.64, "asymmetry": 0.12}, "Se2": {"Vzz_1e21_V_per_m2": -8.06, "asymmetry": 0.08}}}, "ground_state": {"method": "r²SCAN", "program": "dft", "energy_above_hull_meV_per_atom": 47, "magnetic_order": "antiferromagnetic"}, "notes_on_the_results": {"notes": ["In 10²¹ V/m², Vzz comes out as −9.13 (asymmetry 0.65) at Np. That isn't given as a value, since the f shell may be partly filled, and this calculation can't be relied on for which of its orbitals are filled."]}, "run_times": {"this_property": ["r²SCAN single point with electric field gradients (16 atoms, 96 k-points, spin-polarised): 8.7 min on 16 vCPUs (Intel Xeon)."]}}